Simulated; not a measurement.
{"material": "amorphous Al₇₄Zr₂₆ oxynitride with 41% N", "family": "amorphous high-κ oxides", "design": {"base": "Al", "second": "Zr", "second_percent": 26, "third": null, "third_percent": 0, "fourth": null, "fourth_percent": 0, "nitrogen": 41}, "nominal_atomic_percent": {"Al": 31.45, "N": 23.57, "O": 33.92, "Zr": 11.05}, "method": "One cell of this glass, which learned potentials quenched from the melt and DFT then relaxed. One cell's values scatter about the glass's. Springs kept the hot anions from pairing. So fast a quench leaves more disorder than a real glass has, and the composition may really crystallise or unmix. VASP then calculated the cells in r²SCAN+rVV10 at one k-point, without spin. A cell counts as relaxed if no force is over 0.15 eV/Å. A learned potential proposes how the ions follow a strain or a field, and directions in which it slides are pinned. That can leave one cell's modulus a fifth too high. The moduli are Voigt's averages, an upper bound. Neighbours are counted within 1.32 times the cation's usual distance to its three nearest anions, and their means are over the cations. The mean bond length averages each kind of bond's median. The formation energy is from the elements' crystals and molecules, whose runs had their own cutoff and k-meshes, with no correction. The electrons' responses are plain r²SCAN's. The spectrum is of independent electrons on a finer mesh, with the empty bands raised by HSE06's shift. Tauc's line is fitted where α is 30,000 to 200,000 per cm, and no gap is given where it ends well below the cells' lowest transitions. The index is at 633 nm, from ε∞ in a finite field, with that spectrum's dispersion.", "check_against_measurements": {"summary": "Against measurements on dense films and bulk glasses of oxides and oxynitrides, this method's mean error, and its root-mean-square error in a change, were: density 1% low and 5% (45 cases); Young's modulus 18% low and 21% (29 cases); index 1% high and 3% (34 cases); dielectric constant κ 3% low and 37% (76 cases); Tauc gap 13% low and 23% (31 cases, and 1 with no value). Over amorphous materials of all sorts, they were 1% high and 2% for 50 bond lengths, and 1% high and 13% for 53 coordination numbers. No formation energy or thermal conductivity was compared.", "properties": {"density": {"bar": "met", "least_change_taken_as_resolved": "12%"}, "Young's modulus": {"bar": "missed, with an error in a change of 21% (23% among films), against a bar of 11% and 64% for predicting no change", "least_change_taken_as_resolved": "26%"}, "refractive index": {"bar": "missed, with an error in a change of 4.1% among films, against a bar of 3.5% and 19% for predicting no change", "least_change_taken_as_resolved": "7%"}, "dielectric constant κ": {"bar": "missed, with an error in a change of 37% (45% among films), against a bar of 15% and 90% for predicting no change", "least_change_taken_as_resolved": "57%"}, "Tauc gap": {"bar": "missed, with an error in a change of 23%, against a bar of 9% and 39% for predicting no change", "least_change_taken_as_resolved": "26%"}, "mean bond length": {"bar": "missed, with an error in a change of 2.7% among films, against a bar of 2% and 22% for predicting no change", "least_change_taken_as_resolved": "4%"}, "mean coordination number": {"bar": "missed, with an error in a change of 13% (15% among films), against a bar of 10% and 69% for predicting no change", "least_change_taken_as_resolved": "17%"}}}, "atoms_in_the_cell": {"Al": 32, "N": 24, "O": 34, "Zr": 11}, "density_g_per_cm3": 3.936, "youngs_modulus_gpa": 168.31, "mean_coordination": 4.814, "mean_bond_length_angstrom": 1.949, "formation_energy_ev_per_atom": -2.454, "static_dielectric_constant": 14.648, "refractive_index": 2.085, "tauc_gap_ev": 3.737, "bulk_modulus_gpa": 130.646, "shear_modulus_gpa": 65.476, "electronic_dielectric_constant": 4.173, "hse06_gap_between_levels_at_gamma_ev": 3.972, "failures": [], "structure_from_the_learned_potential": {"cubic_cell_side_angstrom": 10.524, "positions_angstrom": {"Al": [[5.372, 2.768, 1.784], [9.183, 7.459, 10.143], [2.467, 9.062, 9.016], [0.292, 7.072, 4.723], [2.509, 6.023, 3.649], [6.942, 5.642, 9.9], [4.333, 9.809, 6.468], [10.43, 1.982, 0.424], [0.283, 4.036, 3.471], [5.822, 10.469, 3.501], [7.845, 3.988, 1.276], [10.275, 10.023, 10.262], [5.353, 0.696, 9.192], [5.02, 7.314, 5.574], [9.138, 8.811, 5.104], [3.909, 2.288, 7.06], [10.093, 7.847, 7.773], [1.447, 1.551, 4.842], [8.306, 9.156, 2.489], [5.817, 5.394, 2.253], [1.902, 9.131, 3.782], [4.545, 6.871, 8.759], [5.131, 3.7, 9.684], [4.57, 8.107, 3.228], [7.606, 0.826, 0.97], [1.566, 9.764, 6.555], [7.923, 0.714, 5.409], [0.724, 2.009, 7.907], [2.477, 4.388, 8.606], [6.4, 4.582, 6.823], [10.217, 0.831, 2.976], [2.32, 6.972, 6.928]], "N": [[9.546, 0.54, 1.261], [1.302, 8.332, 7.71], [10.035, 5.313, 4.479], [6.757, 9.917, 1.923], [5.379, 8.978, 4.652], [8.231, 1.326, 7.09], [8.513, 5.873, 0.327], [1.122, 7.42, 3.047], [4.878, 4.013, 3.077], [6.756, 4.281, 8.599], [3.513, 7.845, 9.98], [4.069, 7.505, 7.097], [6.094, 4.514, 0.616], [6.204, 7.281, 9.552], [10.151, 3.511, 8.083], [3.267, 9.052, 2.29], [7.689, 5.141, 2.822], [9.281, 8.969, 9.042], [8.65, 7.758, 3.662], [4.523, 1.18, 2.812], [9.503, 7.205, 6.156], [7.185, 0.902, 9.688], [4.022, 2.706, 0.544], [9.09, 3.18, 0.065]], "O": [[4.093, 5.044, 8.928], [8.115, 4.441, 6.226], [5.028, 3.599, 6.298], [8.991, 10.469, 3.96], [6.263, 6.113, 5.874], [4.63, 0.989, 6.122], [7.116, 2.335, 1.762], [0.362, 6.836, 0.236], [2.841, 2.451, 5.238], [1.364, 0.319, 3.438], [2.964, 10.258, 7.791], [1.581, 5.509, 7.654], [1.438, 2.057, 1.368], [5.635, 9.939, 7.947], [3.005, 5.922, 1.762], [1.838, 6.466, 5.329], [0.038, 4.588, 1.8], [2.811, 9.54, 5.31], [2.37, 2.77, 7.894], [0.018, 2.339, 3.961], [0.216, 1.089, 9.384], [0.836, 0.924, 6.432], [9.18, 8.388, 1.16], [9.628, 6.277, 8.544], [7.885, 9.539, 6.052], [0.431, 9.004, 5.098], [5.543, 7.188, 2.013], [4.85, 2.245, 8.593], [2.015, 4.303, 3.48], [6.627, 1.282, 4.419], [1.453, 9.515, 10.502], [4.439, 10.425, 10.481], [4.084, 6.681, 4.16], [1.706, 4.29, 10.18]], "Zr": [[4.772, 2.515, 4.498], [9.583, 6.442, 2.149], [3.17, 0.634, 1.438], [7.962, 5.963, 4.658], [10.248, 4.823, 9.971], [7.683, 10.094, 8.063], [2.101, 7.607, 1.062], [5.359, 8.502, 0.413], [8.175, 2.705, 8.599], [10.022, 5.102, 6.708], [2.632, 3.903, 1.468]]}}, "structure_relaxed_by_dft": {"cubic_cell_side_angstrom": 10.504, "positions_angstrom": {"Al": [[5.358, 2.749, 1.753], [9.15, 7.433, 10.132], [2.481, 9.069, 9.01], [0.318, 7.062, 4.737], [2.521, 6.012, 3.642], [6.921, 5.624, 9.902], [4.343, 9.795, 6.433], [10.414, 1.975, 0.414], [0.261, 4.02, 3.473], [5.799, 10.463, 3.503], [7.838, 3.98, 1.275], [10.247, 9.981, 10.281], [5.332, 0.678, 9.129], [5.014, 7.306, 5.565], [9.123, 8.777, 5.104], [3.877, 2.29, 7.016], [10.078, 7.834, 7.772], [1.447, 1.533, 4.819], [8.285, 9.142, 2.499], [5.784, 5.369, 2.256], [1.911, 9.115, 3.771], [4.545, 6.853, 8.746], [5.116, 3.672, 9.655], [4.582, 8.09, 3.216], [7.585, 0.816, 0.966], [1.571, 9.744, 6.546], [7.922, 0.717, 5.394], [0.714, 1.999, 7.888], [2.46, 4.382, 8.607], [6.384, 4.578, 6.815], [10.191, 0.827, 2.962], [2.32, 6.954, 6.929]], "N": [[9.519, 0.549, 1.256], [1.31, 8.323, 7.714], [10.022, 5.306, 4.49], [6.724, 9.886, 1.915], [5.38, 8.964, 4.649], [8.26, 1.322, 7.08], [8.486, 5.858, 0.354], [1.123, 7.408, 3.044], [4.785, 3.997, 3.018], [6.741, 4.278, 8.588], [3.512, 7.821, 9.957], [4.065, 7.495, 7.087], [6.074, 4.484, 0.619], [6.202, 7.273, 9.539], [10.137, 3.512, 8.09], [3.279, 9.032, 2.291], [7.647, 5.099, 2.837], [9.26, 8.947, 9.036], [8.627, 7.74, 3.653], [4.506, 1.179, 2.802], [9.504, 7.192, 6.157], [7.156, 0.886, 9.661], [4.005, 2.649, 0.513], [9.069, 3.17, 0.063]], "O": [[4.083, 5.028, 8.913], [8.091, 4.423, 6.217], [5.009, 3.616, 6.273], [8.964, 10.433, 3.936], [6.257, 6.109, 5.873], [4.624, 0.995, 6.084], [7.096, 2.323, 1.751], [0.36, 6.827, 0.246], [2.825, 2.459, 5.238], [1.354, 0.309, 3.417], [2.976, 10.257, 7.778], [1.563, 5.505, 7.649], [1.437, 2.066, 1.364], [5.636, 9.911, 7.887], [3.008, 5.916, 1.752], [1.874, 6.467, 5.317], [10.49, 4.577, 1.814], [2.814, 9.536, 5.297], [2.357, 2.769, 7.887], [0.01, 2.325, 3.951], [0.209, 1.078, 9.363], [0.841, 0.92, 6.414], [9.19, 8.412, 1.154], [9.589, 6.27, 8.549], [7.88, 9.528, 6.042], [0.435, 8.985, 5.088], [5.547, 7.166, 2.0], [4.845, 2.235, 8.543], [1.989, 4.307, 3.473], [6.625, 1.295, 4.407], [1.472, 9.528, 0.001], [4.433, 10.39, 10.428], [4.104, 6.661, 4.14], [1.707, 4.304, 10.188]], "Zr": [[4.763, 2.522, 4.469], [9.575, 6.45, 2.162], [3.166, 0.653, 1.384], [7.939, 5.939, 4.636], [10.232, 4.823, 9.968], [7.686, 10.063, 8.048], [2.11, 7.607, 1.059], [5.369, 8.494, 0.42], [8.146, 2.695, 8.592], [9.986, 5.094, 6.706], [2.664, 3.897, 1.49]]}}, "run_times": ["melt and quench on the learned potential PET-MAD-S 1.6 (with VASP's single points, to correct its pressure), 6 runs (99 to 101 atoms): 7,400 to 7,930 s each on 4 vCPUs (AMD EPYC).", "r²SCAN+rVV10 relaxation in VASP, 6 runs (99 to 101 atoms): 321 to 449 s each on 16 vCPUs (AMD EPYC).", "r²SCAN response to a field in VASP, 4 runs (99 to 101 atoms): 781 to 2,261 s each on 16 vCPUs (AMD EPYC, Intel Xeon).", "r²SCAN+rVV10 force constants in VASP, 4 runs (99 to 101 atoms): 498 to 1,844 s each on 16 vCPUs (AMD EPYC).", "r²SCAN+rVV10 elastic constants in VASP, 6 runs (99 to 101 atoms): 579 to 1,043 s each on 16 vCPUs (AMD EPYC, Intel Xeon).", "HSE06 levels in VASP, 4 runs (99 to 101 atoms): 144 to 216 s each on 16 vCPUs (AMD EPYC, Intel Xeon).", "r²SCAN optical spectrum in VASP, 4 runs (99 to 101 atoms): 407 to 771 s each on 16 vCPUs (AMD EPYC)."]}